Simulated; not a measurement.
{"material": "amorphous SiO₂/largely crystalline HfO₂ with an oxide layer of 50% Tb and 50% Zr", "family": "dipole layers between amorphous silica and largely crystalline hafnia", "design": {"dopant": "Zr", "codopant": "Tb", "share": 50}, "added_cations_1e14_per_cm2": {"Tb": 3.63, "Zr": 3.63}, "method": "Learned potentials made this structure. NEP89 quenched the two films, and PET-MAD relaxed them, and then, with every mass set to 25 u, melted the middle of the stack at 5000 K, held it at 3200 K for 4.5 ps, cooled it to 1400 K in 9 ps and then to 100 K, and relaxed it. r²SCAN in our DFT code at 500 eV (PAW, Γ point, dipole correction) then relaxed it for up to 12 steps, towards 0.12 eV/Å. Atoms tagged 0 stayed where the potentials put them, and those tagged 2 moved as one body. The undoped stacks' and crystalline oxides' values were calculated beforehand in our DFT code, with the same PAW files. A threshold shift is the vacuum step of a blank, which is the same stack with a layer of HfO₂, less this stack's. The learned potential is poor for open 4f shells, so it melted Y in place of Tb, and only the DFT relaxation tells the two apart. There Tb is trivalent, with its 4f electrons held in the core, so their levels are left out of the gap.", "check_against_measurements": "This method missed its check: for six elements, differences between mean shifts were 0.32 V off, where 0.25 was allowed and predicting no change gives 0.44. That supports a large change's direction, and not its size. The other quantities are unchecked. No measured shift was compared for Tb. No measured shift was compared for Zr.", "limits": "There is no silicon channel, gate metal or fixed charge, and the layer was put at the interface by hand. The potentials have no explicit long-range electrostatics. PET-MAD's energies favour large dipoles more than r²SCAN's do, so it probably exaggerates differences between layers. The slab's free faces can set its gap. The melt's height is fixed by an assumed volume for each oxide, which the added thickness mostly repeats.", "note": "This is one small glass. Its step scatters from glass to glass by 0.6 to 1.2 V, depending on the layer, so only the mean of many is a prediction. A state's shares are as our DFT code divides it among the atoms, and another division would give other shares.", "caution": "Some of these results are doubtful; see the notes after them.", "zero_of_the_shifts": "The blank only adds HfO₂ to HfO₂, which should shift nothing, yet its vacuum step lies 0.26 ± 0.05 V from that of the stack with no layer, for an unknown cause. So the zero of these shifts is unsure by about that much, and those from the blank were mostly more negative than the measured ones.", "threshold_shift_of_all_cells_V": {"mean": -0.348, "standard_error": 0.06, "cells": 125, "mean_from_the_stack_with_no_layer": -0.085}, "r2SCAN": {"vacuum_step_hafnia_less_silica_eV": -1.546, "slab_gap_eV": 4.059, "highest_filled_state_shares": {"O": 0.95, "Si": 0.03, "Hf": 0.01, "Tb": 0.01, "Zr": 0.0}, "lowest_empty_state_shares": {"O": 0.43, "Si": 0.0, "Hf": 0.24, "Tb": 0.0, "Zr": 0.33}, "threshold_shift_V": 0.15, "largest_force_left_eV_per_angstrom": 0.084, "dopants": {"Tb": {"effective_coordination_number": 5.75, "oxygen_bond_angstrom": 2.325, "share_of_its_oxygens_on_Si": 0.48, "share_of_its_oxygens_on_Hf": 0.52}, "Zr": {"effective_coordination_number": 4.89, "oxygen_bond_angstrom": 2.078, "share_of_its_oxygens_on_Si": 0.22, "share_of_its_oxygens_on_Hf": 0.61}}, "Si_O_Si_bridges": 41, "oxygens_on_one_Si": 14, "O_O_bonds": 0}, "structure_from_the_learned_potentials": {"cell_angstrom": [10.5, 10.5, 29.0], "elements": "O O Si O Si O O O O O Si Si O O O O O O O Si O O Si O O O O O Si O O O O Si O Si O Si O O Si O O O Si O O O Si O Si Si Si Si Si O O O O O O O O O Si Si Si Si O Si O Si O O O Hf O O O O O O O Hf Hf O O O O O Hf Hf O O O O O O Hf Hf O O Hf O Hf O O Hf Hf O Hf Hf O O Hf O Hf O O Hf O O O O O O Hf O Hf O O Hf O O O Hf O Hf Hf O O Hf Hf O O O O O O O O O Tb Zr Zr O O O Tb Tb Zr O O Zr Tb O", "tags": "1110110010000111110001001100101010111010100110110100000000110000011111112122121211122221112122111121111112211221122212222121222211221112112221121111111111111111111111", "positions_angstrom": [[1.466, 3.409, 11.815], [10.127, 4.246, 9.153], [1.273, 0.63, 9.179], [2.556, 7.418, 8.598], [1.817, 1.82, 11.953], [8.973, 0.269, 17.742], [2.048, 0.667, 7.77], [3.734, 3.728, 5.837], [1.32, 9.592, 9.729], [0.396, 8.59, 7.553], [4.088, 7.032, 8.247], [5.14, 9.681, 6.718], [4.251, 5.845, 7.16], [4.742, 9.517, 14.078], [2.64, 8.065, 13.53], [9.336, 5.286, 11.334], [0.219, 7.203, 9.771], [3.769, 4.734, 11.84], [7.866, 5.01, 7.448], [4.957, 4.532, 6.521], [5.914, 10.472, 7.92], [8.088, 0.07, 9.384], [1.022, 4.642, 8.411], [4.654, 8.32, 7.457], [8.911, 2.486, 10.613], [5.472, 2.245, 14.283], [7.579, 8.41, 7.749], [7.849, 2.363, 8.187], [0.31, 0.491, 14.218], [9.134, 9.117, 5.676], [0.623, 1.003, 12.692], [1.551, 3.405, 7.499], [7.429, 4.366, 9.777], [1.189, 8.236, 8.901], [3.917, 0.09, 16.427], [10.444, 6.554, 11.212], [7.553, 10.27, 15.467], [7.139, 3.821, 8.267], [6.379, 8.818, 10.015], [9.204, 5.132, 5.305], [2.315, 4.675, 11.235], [6.347, 9.361, 5.643], [3.873, 10.435, 6.045], [2.116, 4.854, 9.6], [8.202, 9.779, 13.957], [7.524, 7.031, 5.562], [4.554, 8.147, 11.71], [1.991, 1.416, 10.382], [2.306, 0.413, 6.187], [3.124, 1.575, 12.857], [7.704, 5.474, 5.899], [7.001, 9.549, 8.743], [0.225, 5.644, 5.692], [2.143, 3.384, 5.957], [7.676, 8.526, 6.123], [5.615, 3.677, 7.738], [6.231, 4.824, 5.493], [2.024, 1.841, 5.454], [4.952, 6.695, 9.565], [10.297, 1.196, 8.836], [0.423, 7.21, 5.236], [0.58, 5.734, 7.286], [1.295, 9.807, 5.521], [1.266, 4.502, 5.128], [0.193, 8.676, 5.961], [5.721, 7.543, 10.749], [8.957, 4.093, 10.26], [8.774, 1.514, 9.265], [1.384, 5.961, 11.801], [8.019, 9.756, 16.931], [7.935, 3.238, 16.198], [4.239, 8.164, 13.288], [9.14, 7.013, 22.037], [2.021, 0.192, 18.013], [7.39, 9.765, 23.811], [5.643, 8.476, 23.431], [0.864, 7.57, 15.753], [2.145, 4.493, 21.848], [3.699, 5.849, 20.139], [3.894, 2.083, 23.87], [0.464, 5.317, 20.084], [1.808, 3.042, 18.045], [4.278, 8.601, 19.556], [9.146, 3.234, 23.436], [0.392, 0.649, 22.337], [5.648, 4.484, 21.851], [0.396, 2.083, 23.864], [3.814, 0.467, 20.213], [0.467, 0.15, 20.223], [5.39, 1.329, 18.414], [9.141, 8.477, 23.43], [9.103, 10.067, 19.758], [3.888, 9.767, 23.805], [7.392, 7.325, 23.858], [3.893, 3.107, 19.494], [0.308, 4.587, 16.449], [6.826, 6.734, 11.587], [7.617, 5.99, 20.248], [7.392, 5.894, 22.331], [5.706, 10.025, 19.575], [7.278, 8.857, 20.112], [5.982, 6.682, 17.83], [7.732, 7.398, 18.838], [6.826, 3.914, 18.824], [3.971, 7.003, 18.388], [3.889, 7.327, 23.857], [3.892, 4.522, 23.803], [2.314, 4.452, 19.615], [2.348, 9.151, 16.501], [0.388, 9.768, 23.802], [3.89, 5.896, 22.331], [2.303, 4.335, 16.275], [7.232, 0.911, 20.239], [7.396, 2.081, 23.872], [3.893, 0.649, 22.343], [0.394, 4.524, 23.799], [1.197, 6.776, 13.877], [5.646, 9.735, 21.853], [2.143, 7.015, 22.033], [5.646, 3.231, 23.438], [2.145, 1.763, 22.049], [4.931, 4.608, 16.048], [5.642, 7.009, 22.041], [9.542, 8.31, 19.144], [2.14, 9.739, 21.847], [9.144, 4.488, 21.848], [2.145, 3.235, 23.433], [5.645, 1.76, 22.056], [4.008, 0.96, 14.534], [3.147, 2.494, 15.904], [9.143, 1.763, 22.052], [7.394, 0.646, 22.344], [9.463, 2.854, 19.107], [6.611, 9.396, 17.725], [2.109, 8.183, 18.36], [2.141, 8.479, 23.427], [9.798, 5.868, 14.291], [3.403, 1.651, 17.777], [0.391, 5.898, 22.326], [7.397, 4.521, 23.806], [9.136, 9.738, 21.851], [2.268, 9.654, 19.741], [9.117, 4.619, 19.696], [0.393, 7.328, 23.853], [9.99, 7.468, 12.424], [2.383, 5.264, 14.494], [5.049, 6.894, 13.978], [3.905, 7.886, 16.504], [7.085, 4.47, 13.366], [7.796, 0.497, 13.039], [8.73, 5.677, 17.932], [2.714, 5.475, 17.85], [9.897, 2.517, 17.046], [9.65, 6.382, 16.198], [6.711, 4.708, 16.853], [9.822, 9.682, 14.171], [8.507, 8.193, 16.758], [1.671, 0.008, 15.003], [4.828, 4.585, 13.741], [7.66, 2.382, 14.13], [7.97, 6.295, 13.204], [7.587, 8.274, 13.87], [9.984, 1.677, 14.974], [5.806, 2.691, 19.868], [6.026, 7.966, 15.682], [7.518, 6.127, 15.509]]}, "structure_after_r2SCAN": {"cell_angstrom": [10.5, 10.5, 29.0], "elements": "O O Si O Si O O O O O Si Si O O O O O O O Si O O Si O O O O O Si O O O O Si O Si O Si O O Si O O O Si O O O Si O Si Si Si Si Si O O O O O O O O O Si Si Si Si O Si O Si O O O Hf O O O O O O O Hf Hf O O O O O Hf Hf O O O O O O Hf Hf O O Hf O Hf O O Hf Hf O Hf Hf O O Hf O Hf O O Hf O O O O O O Hf O Hf O O Hf O O O Hf O Hf Hf O O Hf Hf O O O O O O O O O Tb Zr Zr O O O Tb Tb Zr O O Zr Tb O", "tags": "1110110010000111110001001100101010111010100110110100000000110000011111112122121211122221112122111121111112211221122212222121222211221112112221121111111111111111111111", "positions_angstrom": [[1.361, 3.505, 11.754], [10.128, 4.251, 9.155], [1.255, 0.631, 9.166], [2.556, 7.418, 8.598], [1.715, 1.919, 11.89], [8.755, 0.561, 17.601], [2.048, 0.667, 7.77], [3.734, 3.728, 5.837], [1.321, 9.597, 9.729], [0.396, 8.59, 7.553], [4.088, 7.032, 8.247], [5.14, 9.681, 6.718], [4.251, 5.845, 7.16], [4.569, 9.71, 14.018], [2.47, 8.291, 13.367], [9.278, 5.329, 11.307], [0.176, 7.215, 9.721], [3.682, 4.842, 11.817], [7.866, 5.01, 7.448], [4.957, 4.532, 6.521], [5.914, 10.472, 7.92], [8.084, 0.069, 9.391], [1.022, 4.642, 8.411], [4.654, 8.32, 7.457], [8.912, 2.502, 10.608], [5.325, 2.444, 14.285], [7.579, 8.41, 7.749], [7.849, 2.363, 8.187], [0.13, 0.671, 14.122], [9.134, 9.117, 5.676], [0.489, 1.137, 12.601], [1.551, 3.405, 7.499], [7.418, 4.366, 9.775], [1.189, 8.236, 8.901], [3.708, 0.332, 16.405], [10.354, 6.605, 11.161], [7.377, 10.519, 15.3], [7.139, 3.821, 8.267], [6.366, 8.837, 10.01], [9.204, 5.132, 5.305], [2.234, 4.768, 11.218], [6.347, 9.361, 5.643], [3.873, 10.435, 6.045], [2.105, 4.909, 9.584], [8.035, 9.969, 13.804], [7.524, 7.031, 5.562], [4.456, 8.302, 11.631], [1.949, 1.468, 10.348], [2.306, 0.413, 6.187], [3.007, 1.71, 12.817], [7.704, 5.474, 5.899], [7.001, 9.549, 8.743], [0.225, 5.644, 5.692], [2.143, 3.384, 5.957], [7.676, 8.526, 6.123], [5.615, 3.677, 7.738], [6.231, 4.824, 5.493], [2.024, 1.841, 5.454], [4.92, 6.708, 9.58], [10.28, 1.187, 8.819], [0.423, 7.21, 5.236], [0.58, 5.734, 7.286], [1.295, 9.807, 5.521], [1.266, 4.502, 5.128], [0.193, 8.676, 5.961], [5.631, 7.614, 10.74], [8.951, 4.105, 10.25], [8.765, 1.515, 9.273], [1.294, 6.045, 11.776], [7.807, 10.042, 16.789], [7.798, 3.5, 16.142], [4.078, 8.363, 13.197], [8.891, 7.352, 21.908], [1.736, 0.468, 17.899], [7.141, 10.105, 23.682], [5.394, 8.816, 23.302], [0.7, 7.819, 15.665], [1.895, 4.832, 21.719], [3.459, 6.179, 20.036], [3.645, 2.422, 23.741], [0.223, 5.622, 19.948], [1.593, 3.322, 17.953], [4.056, 8.933, 19.408], [8.897, 3.574, 23.306], [0.142, 0.988, 22.208], [5.399, 4.824, 21.722], [0.147, 2.422, 23.735], [3.54, 0.794, 20.046], [0.226, 0.498, 20.105], [5.168, 1.674, 18.299], [8.892, 8.817, 23.301], [8.872, 10.414, 19.623], [3.638, 10.106, 23.676], [7.142, 7.665, 23.729], [3.658, 3.433, 19.421], [0.149, 4.866, 16.374], [6.688, 6.779, 11.601], [7.398, 6.319, 20.131], [7.143, 6.233, 22.202], [5.47, 10.347, 19.409], [7.046, 9.198, 19.957], [5.798, 6.996, 17.715], [7.532, 7.714, 18.731], [6.647, 4.223, 18.758], [3.78, 7.295, 18.283], [3.64, 7.667, 23.728], [3.643, 4.862, 23.674], [2.086, 4.772, 19.5], [2.124, 9.385, 16.432], [0.138, 10.108, 23.673], [3.641, 6.236, 22.202], [2.15, 4.595, 16.184], [6.977, 1.247, 20.117], [7.147, 2.42, 23.743], [3.643, 0.988, 22.214], [0.144, 4.863, 23.67], [1.05, 7.011, 13.787], [5.397, 10.075, 21.724], [1.894, 7.355, 21.904], [5.397, 3.571, 23.309], [1.896, 2.103, 21.92], [4.763, 4.852, 16.032], [5.392, 7.349, 21.912], [9.339, 8.656, 19.039], [1.89, 10.078, 21.718], [8.895, 4.828, 21.719], [1.896, 3.574, 23.304], [5.396, 2.099, 21.927], [3.865, 1.169, 14.511], [2.938, 2.732, 15.817], [8.894, 2.103, 21.922], [7.144, 0.986, 22.215], [9.247, 3.133, 19.016], [6.382, 9.746, 17.567], [1.889, 8.442, 18.281], [1.892, 8.819, 23.298], [9.676, 6.079, 14.247], [3.159, 1.91, 17.72], [0.142, 6.238, 22.197], [7.147, 4.861, 23.677], [8.887, 10.078, 21.722], [2.014, 9.953, 19.622], [8.88, 4.901, 19.584], [0.143, 7.667, 23.724], [9.89, 7.578, 12.324], [2.232, 5.513, 14.42], [4.851, 7.097, 13.923], [3.69, 8.143, 16.402], [6.975, 4.626, 13.37], [7.651, 0.685, 12.877], [8.524, 5.972, 17.834], [2.526, 5.763, 17.744], [9.774, 2.77, 16.964], [9.499, 6.639, 16.126], [6.568, 4.96, 16.784], [9.651, 9.857, 14.058], [8.284, 8.473, 16.656], [1.477, 0.207, 14.93], [4.726, 4.769, 13.709], [7.519, 2.541, 14.078], [7.853, 6.451, 13.195], [7.423, 8.468, 13.746], [9.801, 1.859, 14.869], [5.57, 3.013, 19.769], [5.842, 8.22, 15.588], [7.369, 6.37, 15.406]]}, "notes_on_the_results": {"known_limit": "Where our DFT code holds a lanthanide's 4f shell in the core, it uses pslibrary's PAW files with an added f projector. That projector was set by agreement with VASP, so a repeat in VASP isn't wholly independent. "}, "run_times": ["melt and quench of 2 cells with the learned potential PET-MAD, 64 runs (166 atoms): 2,493 to 5,575 s each on 4 vCPUs (AMD EPYC, Intel Xeon).", "r²SCAN relaxation in our DFT code, 127 runs (166 atoms): 112 to 939 s each on 16 vCPUs (AMD EPYC, Intel Xeon).", "HSE06 single point in our DFT code, 4 runs (166 atoms): 434 to 899 s each on 16 vCPUs (AMD EPYC, Intel Xeon)."]}